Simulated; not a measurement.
{"formula": "Bi2MnTe4", "space_group": "R-3m", "property": "the phonon spectrum, its stability, and the vibrational entropy and zero-point energy", "method": {"name": "harmonic phonons, starting from the crystal as relaxed in r²SCAN+rVV10", "program": "dft", "settings": {"functional": "r2SCAN"}, "run_in": "r²SCAN+rVV10", "as_run": ["Harmonic phonons with r²SCAN+rVV10, by frozen waves at 4 distinct wavevectors, interpolated by phonopy from a superlattice that is at least 8 Å across. No Born charges could be had, so the LO–TO splitting is left out near Γ, and the top of each band of modes may be too low."], "by_quantity": ["standard entropy: r²SCAN+rVV10, harmonic, at 298 K", "heat capacity: r²SCAN+rVV10, harmonic, at constant volume, at 298 K", "highest phonon at Γ without LO–TO splitting: r²SCAN+rVV10, harmonic"], "in_general": "Force constants come from frozen waves, after relaxing the crystal again if the functional is another, and the LO–TO splitting from Born charges. Anharmonicity is left out, so a structure that heat keeps stable can have imaginary modes. Soft modes depend strongly on the cell, and therefore on the functional. Nine in ten simple crystals' entropies lie within 6% of measured ones (76 tests; CRC Handbook; Robie and Hemingway, 1995). The DFT code gives the forces and Born charges. Our own scripts find the force constants and frequencies at the calculated wavevectors. phonopy interpolates between them, and the scripts sum over its modes."}, "notes": ["Dispersion: every mode's frequency in cm⁻¹ along three lines from Γ, in the reciprocal axes of the conventional cell, up to the wave that doubles the primitive cell. A point with * is interpolated. On a superlattice under 10 Å across, a low mode with * can be off by half or more, as one was in HfVGe."], "values": {"has_no_imaginary_phonon_by_r²SCAN+rVV10": true, "lowest_optical_phonon_at_Γ_(negative_if_imaginary)_by_r²SCAN+rVV10_in_cm⁻¹": 29, "highest_phonon_at_Γ_without_the_LO_shift_by_r²SCAN+rVV10_in_cm⁻¹": 157, "lowest_phonon_among_the_waves_that_double_the_cell_(negative_if_imaginary)_by_r²SCAN+rVV10_in_cm⁻¹": 14, "most_imaginary_phonon_(negative_or_0_if_there_is_none)_by_r²SCAN+rVV10_in_cm⁻¹": 0, "top_of_the_phonon_spectrum_by_r²SCAN+rVV10_in_cm⁻¹": 161, "mean_phonon_frequency_by_r²SCAN+rVV10_in_cm⁻¹": 89, "ratio_of_the_lowest_phonon_gap's_upper_edge_to_its_lower_(1_if_there_is_no_gap)_by_r²SCAN+rVV10": 1, "zero-point_energy_by_r²SCAN+rVV10_in_meV_per_atom": 16.6, "vibrational_entropy_at_298_K_by_r²SCAN+rVV10_in_J/(K·mol_of_atoms)": 48.4, "harmonic_heat_capacity_at_298_K_by_r²SCAN+rVV10_in_J/(K·mol_of_atoms)": 24.5}, "structure": {"cell": {"a": 4.311, "c": 41.716}, "sites": [["Bi", "6c", 0, 0, 0.4217], ["Mn", "3a", 0, 0, 0], ["Te", "6c", 0, 0, 0.1299], ["Te", "6c", 0, 0, 0.2963]], "relaxed_in": "r²SCAN+rVV10", "starting_structure": "a measured one from the Crystallography Open Database"}, "notes_on_the_results": {"notes": ["Harmonic phonons with r²SCAN+rVV10, by frozen waves at 4 distinct wavevectors, interpolated by phonopy from a superlattice that is at least 8 Å across. No Born charges could be had, so the LO–TO splitting is left out near Γ, and the top of each band of modes may be too low.", "Stability: no mode is imaginary at the wavevectors that were calculated, and the interpolation finds none between them, though it can miss a weak instability to a uniform strain.", "At Γ the optical modes are at 29 (×2), 47, 55 (×2), 71 (×2), 86, 95 (×2), 110 (×2), 120, 129 (×2), 137, 152 and 157 cm⁻¹. The whole spectrum's top is 161 cm⁻¹.", "On the zone's boundary, where a wave doubles the cell, the lowest mode at each point is 14 cm⁻¹ at q = (0, 0, 3/2), 38 cm⁻¹ at q = (1/2, 0, 1/2) and 42 cm⁻¹ at q = (0, 1/2, 1). The softest has 48% of its kinetic energy on Bi and 46% on Te, and moves the atoms mostly perpendicular to c. Here q is in the reciprocal axes of the conventional cell.", "The spectrum has no gap wider than 6 cm⁻¹.", "The mean frequency is 89 cm⁻¹. By element it is 70 for Bi, 118 for Mn and 91 for Te. At 298 K the root-mean-square displacement along one axis, averaged over all directions, is 0.119 Å for Bi, 0.121 Å for Mn and 0.110 Å for Te. The displacements are rough, since they rest on long waves that slide layers, chains or molecules past one another.", "The zero-point energy is 16.6 meV per atom, and the vibrational free energy, with it, is −71 meV per atom at 298 K, −253 at 600 K and −554 at 1000 K. At 298 K the entropy is 48.4 and the heat capacity at constant volume 24.5 J/(K·mol of atoms), which is 98% of 3R. These leave out anharmonicity, thermal expansion and the spins' part.", "Along (ζ, 0, 0), ζ = 0: 0 (×3), 29 (×2), 47, 55 (×2), 71 (×2), 86, 95 (×2), 110 (×2), 120, 129 (×2), 137, 152, 157; ζ = 3/8*: 37, 40, 43, 45, 57, 66 (×2), 72, 76, 89, 96, 100, 105, 107, 108, 115, 121, 126, 128, 132, 149; ζ = 3/4*: 31, 38, 38, 41, 53, 58, 61, 72, 77, 82, 91, 99, 104, 110, 112, 114, 124, 131, 135, 139, 144; ζ = 9/8*: 19, 26, 32, 32, 40, 45, 56, 62, 70, 75, 86, 101, 103, 105, 111, 117, 127, 130, 144, 148, 154; ζ = 3/2: 42, 42, 44, 45, 58, 64, 69, 73, 78, 84, 98, 100, 102, 107, 107, 116, 120, 127, 130, 130, 154.", "Along (ζ, ζ, 0), ζ = 0: as above; ζ = 1/6*: 35, 38, 44, 45, 54, 61, 62, 74, 80, 82, 90, 101, 102, 108, 113, 115, 122, 130, 134, 134, 136; ζ = 1/4*: 40, 42, 50, 55, 63, 63, 71, 76, 84, 90, 92, 103, 104, 107, 111, 114, 116, 124, 124, 135, 140; ζ = 1/3*: 43, 45, 51, 52, 70, 70, 70, 83, 84, 95 (×2), 101, 106, 107, 108, 111, 112, 121, 124, 137, 137; ζ = 1/2: 42, 42, 44, 45, 58, 64, 69, 73, 78, 84, 98, 100, 102, 107, 107, 116, 120, 127, 130, 130, 154.", "Along (0, 0, ζ), ζ = 0: as above; ζ = 3/8*: 5 (×2), 7, 28 (×2), 47, 55 (×2), 70 (×2), 87, 96 (×2), 109 (×2), 120, 129 (×2), 139, 152, 158; ζ = 3/4*: 9 (×2), 13, 27 (×2), 44, 56 (×2), 69 (×2), 89, 97 (×2), 108 (×2), 120, 129 (×2), 144, 152, 160; ζ = 9/8*: 12 (×2), 18, 26 (×2), 42, 57 (×2), 67 (×2), 90, 99 (×2), 107 (×2), 120, 129 (×2), 148, 152, 161; ζ = 3/2: 14 (×2), 20, 26 (×2), 41, 57 (×2), 66 (×2), 91, 100 (×2), 107 (×2), 120, 129 (×2), 150, 152, 161."]}, "run_times": {"this_calculation": ["r²SCAN+rVV10 single point, 29 runs (spin-polarised): from 70 s (14 atoms, 196 k-points) to 43 min (28 atoms, 98 k-points) on 16 vCPUs, summing to 5.6 h.", "PBEsol+U single point (14 atoms, 49 k-points, spin-polarised): 36 s on 4 vCPUs (Intel Xeon).", "PBEsol+U single point (14 atoms, 200 k-points, spin-polarised): 21 s on 16 vCPUs (Intel Xeon).", "PBEsol+U relaxation, 2 runs (14 atoms, spin-polarised): 13 s (100 k-points, 3 steps) and 41 s (49 k-points, 9 steps) on 16 vCPUs (AMD EPYC).", "PBEsol+U single point with band energies, 2 runs (14 atoms, 100 k-points, spin-polarised): 13 s (bands at 26 k-points) and 17 s (bands at 58 k-points) on 16 vCPUs (AMD EPYC).", "PBEsol+U DFPT permittivity and Born charges with their ground state, 2 runs (14 atoms, spin-polarised): 18 min (100 k-points, 576-point k-mesh for the field's response in a reduced basis) and 19 min (392 k-points, 504-point k-mesh for the field's response in a reduced basis) on 32 vCPUs (AMD EPYC).", "phonopy, phonon spectrum and thermal properties from given force constants (7 atoms): 2 s on 4 vCPUs (Intel Xeon).", "phonopy, phonon dispersion from given force constants (7 atoms): 1 s on 4 vCPUs (Intel Xeon).", "Together these used 109 vCPU-hours."]}}